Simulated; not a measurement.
{"formula": "BaPdTe", "space_group": "P6_3/mmc", "property": "surface energy and band edges", "of": {"face": "(1 0 -1 1)", "termination": "half a plane of Ba, with Pd at 0.31 Å beneath it as cut"}, "method": {"name": "r²SCAN+rVV10 on a slab, with HSE06 for the band edges that are marked so", "program": "dft", "known_error": "In our tests on ten faces, ionisation energies were on average 0.4 eV off in HSE06 and 0.8 in r²SCAN, and up to 1.1 and 1.7 too low (MgO), and seven faces' affinities 0.3 and 0.4 eV off on average, and up to 0.9 and 1.2; the surface energy is untested."}, "notes": ["The cut leaves half of one plane on each side, and a face that ends in a whole plane can have very different values.", "The slab is bare and stoichiometric. A learned potential (PET-OMat) chose its cut and starting positions, from which r²SCAN+rVV10 relaxed it, with its middle held. A reconstruction may have been missed.", "The values leave out spin–orbit coupling.", "The remaining notes are on the crystal's structure and ground state.", "Without spin–orbit coupling, a narrow gap in r²SCAN+rVV10 of a compound of Sb, Te, Hg or Tl can be too wide as well as too narrow."], "caution": "Some of these results are doubtful; see the notes after them.", "values": {"surface_energy_J_per_m2": 0.8, "ionisation_energy_eV": 2.3, "electron_affinity_eV": 2.03, "ionisation_energy_hse06_eV": 2.42, "electron_affinity_hse06_eV": 1.77, "gap_at_face_eV": 0.26, "tensile_surface_stress_averaged_over_directions_N_per_m": -0.4, "outer_atoms_move_out_from_slab_middle_A": {"Ba": -0.34}}, "structure": {"cell": {"a": 4.705, "c": 9.022}, "sites": [["Ba", "2a", 0, 0, 0], ["Pd", "2c", "1/3", "2/3", 0.25], ["Te", "2d", "1/3", "2/3", 0.75]], "relaxed_in": "r²SCAN+rVV10", "starting_structure": "a calculated one from the Alexandria database", "slab": {"atoms": 72, "thickness_A": 22.3, "surface_cell": {"a": 9.41, "b": 10.18, "gamma": 76.6}}}, "ground_state": {"method": "r²SCAN+rVV10", "program": "dft", "energy_above_hull_meV_per_atom": 48, "magnetic_order": "none"}, "notes_on_the_results": {"notes": ["Those differ slightly, which adds to the error of any difference between the runs, and can by itself fail a check.", "The cut breaks 10.7 Ba–Te (3.53 Å) and 4.3 Pd–Te (2.72 Å) bonds per nm², besides 15.0 Ba–Pd (3.53 Å) contacts, for the two new faces together."]}, "run_times": {"this_property": ["The learned potential PET-OMat, first guess at the structure, which DFT may not use (6 atoms): 7 s on 4 vCPUs (Intel Xeon).", "The learned potential PET-OMat, screening and relaxations of candidate slabs, 3 runs (at most 128 atoms): from 17 s (1 face) to 3.0 min (13 faces) on 16 vCPUs, summing to 4.0 min.", "r²SCAN+rVV10 relaxation in a fixed cell, 7 runs (cell with vacuum): from 25 s (24 atoms, 15 k-points, 5 steps) to 2.0 min (48 atoms, 9 k-points, 6 steps) on 16 vCPUs, summing to 6.8 min.", "r²SCAN+rVV10 single point, 7 runs: from 21 s (12 atoms, 672 k-points) to 67 s (42 atoms, 18 k-points, cell with vacuum) on 16 vCPUs, summing to 4.6 min.", "r²SCAN+rVV10 single point, 2 runs: 21 s (6 atoms, 216 k-points) and 47 s (12 atoms, 90 k-points) on 4 vCPUs (Intel Xeon).", "r²SCAN+rVV10 single point with band energies, 2 runs (cell with vacuum): 52 s (42 atoms, 18 k-points, bands at 18 k-points) and 1.9 min (72 atoms, 9 k-points, bands at 14 k-points) on 16 vCPUs (AMD EPYC).", "r²SCAN+rVV10 single point with band energies, 2 runs (6 atoms, bands at 1 k-point): 8 s (108 k-points) and 10 s (144 k-points) on 4 vCPUs (Intel Xeon).", "HSE06 single point, 4 runs: from 11 s (6 atoms, 108 k-points) to 5.0 min (48 atoms, 4 k-points, cell with vacuum) on 16 vCPUs, summing to 7.2 min.", "HSE06 single point with band energies (6 atoms, 108 k-points, bands at 3 k-points): 22 s on 16 vCPUs (AMD EPYC).", "r²SCAN+rVV10 single point, 3 runs (cell with vacuum): from 74 s (24 atoms, 15 k-points) to 4.6 min (36 atoms, 84 k-points) on 16 vCPUs, summing to 7.2 min.", "HSE06 single point (24 atoms, 15 k-points, cell with vacuum): 21 min on 16 vCPUs (Intel Xeon).", "Together these used 15 vCPU-hours.", "These runs were for 3 cuts of its faces together."]}}